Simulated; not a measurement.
{"formula": "CrVMo2O6", "space_group": "R3", "property": "effective masses", "method": {"name": "r²SCAN+U without spin–orbit coupling or phonons, as the bare bands' conductivity masses, averaged over each edge's carriers at 300 K", "program": "Our DFT code and BoltzTraP2 26.3.1"}, "notes": ["A carrier's mass is the harmonic mean over directions.", "The distance to the next band is the least at one k-point, among the states within 0.1 eV of the edge.", "The moments are held in their order, which a real crystal may have lost at 300 K. Another order, even of nearly the same energy, can halve or double a heavy mass.", "Values are capped at 50 mₑ. A heavier mass is only rough, and the interpolation's noise can make it far too light.", "These masses can depend strongly on the U, and with the same U two codes differed by a quarter in one of our tests. Real carriers in such a crystal may hop as small polarons, which are left out.", "The remaining notes are on the crystal's structure and ground state.", "In r²SCAN+U, our DFT code puts Mo₂O₃, of which our lists have no measured sample, 0.2 eV per Mo below a mixture of Mo and MoO₂, with the metal at its fitted energy. VASP, whose U acts on other orbitals, puts it 0.1 eV above. So the energy of a reaction in which trivalent Mo changes its valence is unsure by a few tenths of an eV per Mo, which can bear on the energy above the hull.", "The gap in r²SCAN+U may be too narrow, but a U on Mo or W can also open a gap in a crystal that is really a metal.", "r²SCAN+U can choose the wrong magnetic order, or give one to a crystal that really has none."], "caution": "Some of these results are doubtful; see the notes after them.", "structure": {"cell": {"a": 5.167, "c": 14.234}, "sites": [["Cr", "3a", 0, 0, 0], ["V", "3a", 0, 0, 0.4971], ["Mo", "3a", 0, 0, 0.1941], ["Mo", "3a", 0, 0, 0.6923], ["O", "9b", 0.0112, 0.3705, 0.2615], ["O", "9b", 0.0219, 0.7051, 0.0935]], "relaxed_in": "r²SCAN+U (U = 1 eV on Cr, 1 eV on V and 2.7 eV on Mo)", "starting_structure": "a calculated one from the Alexandria database"}, "values": {"electron_mass_mₑ": 22, "electron_masses_by_direction_mₑ": {"in the ab plane": 15, "along c": "over 50"}, "electron_density_of_states_mass_mₑ": 20, "effective_density_of_conduction_states_at_300_K_per_cm3": 2.3e+21, "distance_to_the_next_conduction_band_of_its_spin_eV": 0.87, "hole_mass_mₑ": 6.5, "hole_masses_by_direction_mₑ": {"in the ab plane": 7.0, "along c": 5.8}, "hole_density_of_states_mass_mₑ": 15, "effective_density_of_valence_states_at_300_K_per_cm3": 1.4e+21, "distance_to_the_next_valence_band_of_its_spin_eV": 0.0}, "ground_state": {"method": "r²SCAN+U", "program": "our DFT code", "energy_above_hull_meV_per_atom": 29, "magnetic_order": "antiferromagnetic", "kind_of_order_is_decided_in_this_method": false}, "notes_on_the_results": {"notes": ["Electrons: 14.8 mₑ in the ab plane and 260 along c, with a harmonic mean of 21.6. Their density-of-states mass, with all bands and valleys, is 20.1 mₑ. At the edge's own wavevector, the next band of its spin lies 0.89 eV higher. Among the states within 0.1 eV of the edge, that vertical distance falls to about 0.87 eV.", "The magnetic cell is twice as large as the crystal's primitive cell. That folds the bands, so the next band can be the same one, brought from another wavevector.", "The remaining notes are on the crystal's structure and ground state.", "The magnetic order is undecided, since the lowest states are too close to rank with confidence."], "on_the_method": {"known_error": "We have no test on magnets or on bands as narrow as its electrons' and holes', whose masses depend strongly on the functional and the U, and whose real carriers often hop as small polarons."}}, "run_times": {"this_property": ["Our DFT code, r²SCAN+U single point with band energies, 7 runs (20 atoms, 196 k-points, spin-polarised): from 20 s (bands at 20 k-points) to 1.8 min (bands at 283 k-points) on 16 vCPUs (AMD EPYC), summing to 6.2 min.", "BoltzTraP2, band interpolation and Boltzmann transport (20 atoms, 12 bands, 412 irreducible k-points): 37 s on 4 vCPUs (AMD EPYC).", "Together these used 1.7 vCPU-hours."]}}